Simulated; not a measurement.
{"formula": "La6CrSn2S14", "space_group": "P1", "property": "refractive index and optical absorption", "method": {"name": "r²SCAN by independent particles, moved to HSE06's gap, without excitons, local fields, phonons or spin–orbit coupling", "program": "dft", "known_error": "We have no test on magnets, and in our tests on 54 other crystals with direct gaps over 1.2 eV, it missed the refractive index measured below the gap by 3% on average."}, "notes": ["HSE06 can open a false gap in a magnetic chalcogenide, pnictide or intermetallic compound of V, Cr, Fe, Co or Ni that is really a metal, or make a real gap far too wide: in one of our tests three times the measured one.", "The onsets share the error of HSE06's gap. In our tests on 44 magnetic insulators of 3d metals, HSE06 missed the measured gap, mostly an edge of absorption, by 0.7 eV on average, and was usually too wide.", "The remaining notes are on the crystal's structure and ground state.", "r²SCAN can choose the wrong magnetic order, or give one to a crystal that really has none."], "caution": "Some of these results are doubtful; see the notes after them.", "structure": {"cell": {"a": 6.059, "b": 10.254, "c": 10.36, "alpha": 60.85, "beta": 89.52, "gamma": 89.92}, "sites": [["La", "1a", 0, 0, 0], ["La", "1a", 0.0004, 0.0938, 0.4173], ["La", "1a", 0.0065, 0.577, 0.505], ["La", "1a", 0.5005, 0.4507, 0.2758], ["La", "1a", 0.5044, 0.3522, 0.8629], ["La", "1a", 0.5064, 0.8675, 0.7723], ["Cr", "1a", 0.2811, 0.2243, 0.6367], ["Sn", "1a", 0.4242, 0.8943, 0.3029], ["Sn", "1a", 0.9302, 0.5515, 0.9733], ["S", "1a", 0.032, 0.3856, 0.3759], ["S", "1a", 0.0552, 0.3125, 0.7827], ["S", "1a", 0.057, 0.9901, 0.7305], ["S", "1a", 0.2582, 0.1354, 0.1576], ["S", "1a", 0.2589, 0.739, 0.216], ["S", "1a", 0.2603, 0.8027, 0.544], ["S", "1a", 0.3181, 0.5586, 0.9678], ["S", "1a", 0.5014, 0.4595, 0.5491], ["S", "1a", 0.5067, 0.1374, 0.49], ["S", "1a", 0.5309, 0.0605, 0.9003], ["S", "1a", 0.7629, 0.3101, 0.1208], ["S", "1a", 0.7635, 0.7111, 0.0553], ["S", "1a", 0.7685, 0.6417, 0.7325], ["S", "1a", 0.8124, 0.8876, 0.3109]], "relaxed_in": "r²SCAN", "starting_structure": "a guess, made by putting other elements into a known structure and scaling its cell"}, "values": {"refractive_index_at_long_wavelengths": 2.46, "electronic_permittivity": 6.04, "refractive_index_at_589_nm": 2.63, "refractive_index_at_589_nm_by_polarisation": {"at 28° from a": 2.58, "at 27° from b": 2.62, "at 63° from c": 2.69}, "birefringence_at_long_wavelengths": 0.037, "birefringence_at_589_nm": 0.107, "abbe_number": null, "onset_of_direct_absorption_at_1_per_μm_eV": 2.27, "onset_above_band_gap_eV": 0.19, "onset_of_direct_absorption_at_10_per_μm_eV": 4.12, "direct_absorption_at_589_nm_per_μm": 0, "efficiency_of_an_ideal_solar_cell_0.5_μm_thick_by_direct_absorption_percent": 14.6}, "ground_state": {"method": "r²SCAN", "program": "dft", "energy_above_hull_meV_per_atom": 23, "magnetic_order": "antiferromagnetic"}, "notes_on_the_results": {"notes": ["Every transition is moved up by 1.23 eV, which makes the least direct gap 2.12 eV, as in HSE06. The band gap in HSE06 is 2.09 eV, and without phonons nothing is absorbed between the two.", "The transition across r²SCAN's least direct gap is forbidden or nearly so: its Kane energy 2|p|²/m is under 0.01 eV. The first transition at that point whose mean Kane energy is 1 eV or more lies 2.31 eV higher.", "Some polarisation reaches 1 per μm at 2.14 eV, and at 3.13 eV all of them do, a spread of 0.98 eV. The first polarisation lies at 53° from c and the last at 51° from b, 53° apart. In between, the strongest absorption falls back to 0.58 per μm, at 2.22 eV.", "Up to 9 eV, the mean ε₂, smoothed by 0.1 eV, has peaks of 0.47 at 2.5 eV, 0.75 at 3.2 eV and 9.5 at 7.2 eV.", "The mean index rises by 0.0435 from 656 to 486 nm, for an Abbe number of 37.5, which doesn't count, since the crystal absorbs at or near those wavelengths.", "Sunlight (AM1.5G) offers 12.7 mA/cm² above the band gap of 2.09 eV, of which a film 500 nm thick on a mirror, with no reflection at its front, absorbs 8.9. With only the radiative loss of a perfect absorber with that gap, a film's efficiency would be 14.6%. That is as uncertain as the absorption near the edge.", "The shift exceeds the gap that it corrects, so the strength of the absorption near the edge is uncertain. Where that absorption is strong, the index is uncertain too, even at long wavelengths. In a magnet one shift for all transitions is crude, and those within an ion's own shell, which colour many such crystals, are missing. r²SCAN misplaces the f levels of La, so the transitions from or to them are unreliable.", "The remaining notes are on the crystal's structure and ground state.", "The crystal's relaxation began in space group P3 with 23 atoms in the primitive cell, and didn't keep that symmetry.", "Without a U, the gap in r²SCAN of a compound with moments on an open d shell can be several times too narrow."]}, "run_times": {"this_property": ["HSE06 single point with band energies (46 atoms, 4 k-points, bands at 7 k-points, spin-polarised): 2.3 min on 32 vCPUs (AMD EPYC).", "r²SCAN single point with independent-particle optics (46 atoms, 48 k-points, 550 bands, k·p interpolation between the k-points, spin-polarised): 10 min on 16 vCPUs (AMD EPYC).", "r²SCAN single point with independent-particle optics (46 atoms, 48 k-points, 1 k-point for the optics, 221 empty bands, spin-polarised): 7.3 min on 16 vCPUs (AMD EPYC).", "Together these used 6.0 vCPU-hours."]}}